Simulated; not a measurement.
{"formula": "BaTiTe3", "space_group": "P6_3/mmc", "property": "band gap", "method": {"name": "HSE06, without phonons or spin–orbit coupling, but for the values that name the coupling", "program": "dft", "known_error": "In our tests HSE06 closed several narrow gaps, of up to 0.3 eV, and an optical one of 0.75 eV. A zero can also be false where the real crystal has a lower symmetry."}, "notes": ["The calculation keeps the crystal's symmetry, so it could miss a gap that needs orbitals or charges to order, or atoms to pair."], "structure": {"cell": {"a": 7.621, "c": 6.327}, "sites": [["Ba", "2c", "1/3", "2/3", 0.25], ["Ti", "2a", 0, 0, 0], ["Te", "6h", 0.828, 0.656, 0.25]], "relaxed_in": "r²SCAN+rVV10", "starting_structure": "a guess, made by putting other elements into another crystal's structure, and relaxing or resizing it with learned potentials"}, "values": {"band_gap_eV": 0.0, "band_gap_with_spin_orbit_eV": 0.0}, "ground_state": {"method": "r²SCAN+rVV10", "program": "dft", "energy_above_hull_meV_per_atom": 66, "band_gap_eV": 0.0, "band_gap_with_spin_orbit_eV": 0.0, "magnetic_order": "none"}, "notes_on_the_results": {"notes": ["When HSE06 is made self-consistent with spin–orbit coupling, there is still no gap."]}, "run_times": {"this_property": ["HSE06 single point with band energies (10 atoms, 80 k-points, bands at 6 k-points): 53 s on 16 vCPUs (AMD EPYC).", "HSE06 single point (10 atoms, 80 k-points): 16 s on 16 vCPUs (AMD EPYC).", "r²SCAN+SOC single point with band energies (10 atoms, 150 k-points, with a search for the band edges over many further k-points): 21 s on 16 vCPUs (AMD EPYC).", "HSE06+SOC single point with band energies (10 atoms, 80 k-points, bands at 3 k-points): 4.7 min on 32 vCPUs (AMD EPYC).", "r²SCAN single point, 2 runs (10 atoms): 8 s (36 k-points) and 18 s (392 k-points) on 4 vCPUs (AMD EPYC).", "r²SCAN single point with band energies (10 atoms, 175 k-points, bands at 92 k-points): 15 s on 16 vCPUs (AMD EPYC).", "Together these used 3.0 vCPU-hours."]}}